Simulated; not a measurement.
{"formula": "Li2B4O7", "space_group": "I4_1cd", "property": "the electronic and static permittivities, Born charges and optical vibrations at Γ", "method": {"name": "the dielectric response, starting from the crystal as relaxed in PBEsol", "program": "our DFT code", "run_in": "PBEsol", "as_run": ["Our DFT code calculated the response to a field and the vibrations at Γ by perturbation theory in PBEsol, for the relaxed crystal."], "by_quantity": ["birefringence: PBEsol, of the electrons alone, at long wavelengths; in size", "refractive index: PBEsol, of the electrons alone, at long wavelengths"], "in_general": "Perturbation theory gives the electronic permittivity and, except in most magnets, the Born charges. Where it can't take the ground state's functional, another stands in. Harmonic vibrations give the ions' part. Against measurements, r²SCAN's electronic permittivity was typically 5% off (HSE06's 2%), at worst 31% high or 66% low, and the top frequency 3%. Across 120 crystals, r²SCAN's static permittivity was typically 4% off below 20, and 21% above. Our DFT code gives the electrons' response and force constants. A repeat uses VASP. Our own scripts take slopes where runs give only forces or Berry phases, impose symmetry and sum rules, find the modes, and apply Gonze and Lee's formulas."}, "notes": ["Our DFT code calculated the response to a field and the vibrations at Γ by perturbation theory in PBEsol, for the relaxed crystal."], "values": {"electronic_permittivity": 2.62, "static_permittivity": 6.2, "refractive_index": 1.619, "birefringence": 0.059, "lowest_optical_vibration_at_Γ_in_cm⁻¹": 94, "highest_vibration_at_Γ_without_the_longitudinal_shift_in_cm⁻¹": 1480, "highest_vibration_at_Γ_with_the_longitudinal_shift_in_cm⁻¹": 1480}, "structure": {"cell": {"a": 9.468, "c": 10.551}, "sites": [["Li", "16b", 0.1594, 0.175, 0], ["B", "16b", 0.0507, 0.1129, 0.7428], ["B", "16b", 0.0837, 0.3316, 0.6107], ["O", "8a", 0, 0, 0.1636], ["O", "16b", 0.0597, 0.3448, 0.0907], ["O", "16b", 0.0704, 0.1774, 0.3142], ["O", "16b", 0.1344, 0.2196, 0.6773]], "relaxed_in": "PBEsol", "starting_structure": "a measured one from the Crystallography Open Database"}, "notes_on_the_results": {"notes": ["Electronic permittivity ε∞, with the ions held: 2.68 in the plane of a and b and 2.50 along c, with a mean of 2.62. Well below the gap and above the vibrations, the mean gives a refractive index of 1.619, and the birefringence is 0.059, with the lower index for a field along c.", "Born charges in e, as means over directions, with their range over an element's sites: Li +1.12, B +1.99 to +2.33, O −1.59 to −1.53.", "Static permittivity, with the ions free and the cell held: 6.33 in the plane of a and b and 6.03 along c, with a mean of 6.23. Of the 3.61 that the ions add to the mean, 0.38 comes from the vibration at 208 cm⁻¹ (kinetic energy 60% Li and 38% O), 0.33 from that at 263 cm⁻¹ (44% Li, 44% O and 11% B) and 0.33 from that at 129 cm⁻¹ (77% O and 15% B). The polar vibrations' mean frequency, weighted by what each adds and taken over inverse squares, is 262 cm⁻¹.", "Optical vibrations at Γ, without the longitudinal shift, run from 94 to 1480 cm⁻¹, and number 153. The lowest one's kinetic energy is 70% O and 28% B, and the highest one's 68% B and 32% O. With the field that a long polar wave brings, the polar vibrations reach 1465 cm⁻¹ at most, so the highest frequency is still the 1480 of one that isn't polar."]}, "run_times": {"this_calculation": ["Our DFT code, PBEsol DFPT Γ-point phonons, permittivity and Born charges with their ground state (52 atoms, 3×3×3 k-mesh): 8.3 min on 16 vCPUs (AMD EPYC)."]}}